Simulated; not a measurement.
{"formula": "RbHB2P2O9", "space_group": "P2_1/c", "property": "spin–orbit splittings at the band edges", "method": {"name": "r²SCAN with spin–orbit coupling", "program": "dft", "known_error": "In our tests on 11 semiconductors with no atom heavier than tellurium, r²SCAN's split-off energies were typically 5% under the measured ones (in Carrier and Wei, arXiv:cond-mat/0403409), while its gaps are usually too narrow, and its spin splittings have had only one test against measurement (Sakano et al., arXiv:1205.3005)."}, "notes": ["The bands, and so the gap, were made self-consistent with spin–orbit coupling, with no atom moved.", "The crystal has an inversion, which with time reversal keeps every level twofold, so no band's spins are split.", "Coordinates of k are in the reciprocal axes of the conventional cell.", "The remaining notes are on the crystal's structure and ground state.", "The gap in r²SCAN is typically 20 to 30% too narrow, by our tests."], "structure": {"cell": {"a": 6.767, "b": 12.22, "c": 8.82, "beta": 97.46}, "sites": [["Rb", "4e", 0.2329, 0.1184, 0.1871], ["H", "4e", 0.2764, 0.5235, 0.4129], ["B", "4e", 0.1146, 0.6353, 0.9669], ["B", "4e", 0.4335, 0.6355, 0.8601], ["P", "4e", 0.2081, 0.036, 0.6797], ["P", "4e", 0.3753, 0.7103, 0.5578], ["O", "4e", 0.0971, 0.1358, 0.6046], ["O", "4e", 0.1189, 0.5721, 0.1151], ["O", "4e", 0.1568, 0.7501, 0.5131], ["O", "4e", 0.1837, 0.0358, 0.8514], ["O", "4e", 0.2422, 0.5915, 0.8683], ["O", "4e", 0.4024, 0.5987, 0.4953], ["O", "4e", 0.4282, 0.0432, 0.6567], ["O", "4e", 0.4393, 0.7155, 0.7321], ["O", "4e", 0.4893, 0.2001, 0.5018]], "relaxed_in": "r²SCAN", "starting_structure": "a calculated one from the Materials Project"}, "values": {"r²SCAN_gap_without_the_coupling_eV": 6.63, "r²SCAN_gap_with_the_coupling_eV": 6.63, "valence_top_at": "near k = (0, 0.42, 0)", "conduction_bottom_at": "Γ", "valence_spin_splitting_meV": 0, "valence_spin_splitting_coefficient_α_eV_Å": 0, "conduction_spin_splitting_meV": 0, "conduction_spin_splitting_coefficient_α_eV_Å": 0}, "ground_state": {"method": "r²SCAN", "program": "dft", "energy_above_hull_meV_per_atom": 0, "magnetic_order": "none"}, "notes_on_the_results": {"notes": ["Without the coupling, neither edge is a threefold level that lies clear of the other bands, so no split-off energy is given."]}, "run_times": {"this_property": ["r²SCAN+SOC single point with band energies (60 atoms, 20 k-points, with a search for the band edges over many further k-points): 56 s on 16 vCPUs (AMD EPYC)."]}}